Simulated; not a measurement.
{"formula": "MnF3", "space_group": "C2/c", "property": "infrared spectrum", "method": {"name": "r²SCAN+U (U = 1.7 eV on Mn), from the harmonic vibrations at Γ and the Born charges, with those charges from Berry phases, and with the electronic permittivity in HSE06", "program": "dft", "known_error": "In our tests of r²SCAN on 200 measured infrared and Raman lines of 41 crystals, half of the frequencies were within 1.6% and nine in ten within 7%, soft ones worst, but no intensity was compared with a measurement; none of those tests was on a magnet."}, "notes": ["In our tests HSE06's electronic permittivity was 5% below the measured one in MnO, and 7 to 25% below PBEsol+U's in four oxides.", "By symmetry, the optical modes are 4Ag + 5Bg, seen in Raman spectra alone; and 6Au + 6Bu, seen in infrared spectra alone.", "The lines are at their harmonic, transverse frequencies. Stability away from Γ wasn't calculated. Intensities are areas, averaged over directions and for a mole of the formula as it's written. A relative one has the largest as 100, and is null where symmetry forbids the line. Brackets give the direction of the field that is absorbed. Only the main shares of the kinetic energy are given. A line with no motion named may still stretch bonds.", "The remaining notes are on the crystal's structure and ground state.", "In our tests on five chlorides and bromides, the gap in r²SCAN with a U was up to 1.5 eV too narrow. We have tested no fluoride, whose gap may be several eV too narrow.", "r²SCAN+U can choose the wrong magnetic order, or give one to a crystal that really has none."], "caution": "Some of these results are doubtful; see the notes after them.", "values": {"infrared_active_lines": 12, "strongest_line_cm-1": 523, "its_intensity_km_per_mol": 431, "total_intensity_km_per_mol": 1578, "highest_polar_longitudinal_frequency_cm-1": 718, "lines": [{"frequency_cm-1": 111, "symmetry": "Bg", "relative_intensity": null, "raman_active": true, "kinetic_energy": "F 100%"}, {"frequency_cm-1": 114, "symmetry": "Ag", "relative_intensity": null, "raman_active": true, "kinetic_energy": "F 100%"}, {"frequency_cm-1": 167, "symmetry": "Bu (⊥ b)", "relative_intensity": 3, "raman_active": false, "kinetic_energy": "F 91%"}, {"frequency_cm-1": 188, "symmetry": "Ag", "relative_intensity": null, "raman_active": true, "kinetic_energy": "F 100%"}, {"frequency_cm-1": 189, "symmetry": "Bg", "relative_intensity": null, "raman_active": true, "kinetic_energy": "F 100%", "motion": "stretches Mn–F"}, {"frequency_cm-1": 190, "symmetry": "Au (∥ b)", "relative_intensity": 0, "raman_active": false, "kinetic_energy": "F 85%"}, {"frequency_cm-1": 220, "symmetry": "Au (∥ b)", "relative_intensity": 0, "raman_active": false, "kinetic_energy": "F 93%"}, {"frequency_cm-1": 234, "symmetry": "Bu (⊥ b)", "relative_intensity": 14, "raman_active": false, "kinetic_energy": "F 64%, Mn 36%"}, {"frequency_cm-1": 243, "symmetry": "Au (∥ b)", "relative_intensity": 26, "raman_active": false, "kinetic_energy": "Mn 69%, F 31%"}, {"frequency_cm-1": 257, "symmetry": "Bu (⊥ b)", "relative_intensity": 23, "raman_active": false, "kinetic_energy": "F 58%, Mn 42%"}, {"frequency_cm-1": 268, "symmetry": "Bg", "relative_intensity": null, "raman_active": true, "kinetic_energy": "F 100%"}, {"frequency_cm-1": 277, "symmetry": "Bg", "relative_intensity": null, "raman_active": true, "kinetic_energy": "F 100%"}, {"frequency_cm-1": 308, "symmetry": "Ag", "relative_intensity": null, "raman_active": true, "kinetic_energy": "F 100%"}, {"frequency_cm-1": 313, "symmetry": "Bu (⊥ b)", "relative_intensity": 22, "raman_active": false, "kinetic_energy": "Mn 56%, F 44%", "motion": "stretches Mn–F"}, {"frequency_cm-1": 330, "symmetry": "Au (∥ b)", "relative_intensity": 1, "raman_active": false, "kinetic_energy": "F 56%, Mn 44%", "motion": "stretches Mn–F"}, {"frequency_cm-1": 421, "symmetry": "Au (∥ b)", "relative_intensity": 7, "raman_active": false, "kinetic_energy": "Mn 77%, F 23%"}, {"frequency_cm-1": 487, "symmetry": "Ag", "relative_intensity": null, "raman_active": true, "kinetic_energy": "F 100%", "motion": "stretches Mn–F"}, {"frequency_cm-1": 523, "symmetry": "Bu (⊥ b)", "relative_intensity": 100, "raman_active": false, "kinetic_energy": "F 80%, Mn 20%", "motion": "stretches Mn–F"}, {"frequency_cm-1": 548, "symmetry": "Bg", "relative_intensity": null, "raman_active": true, "kinetic_energy": "F 100%", "motion": "stretches Mn–F"}, {"frequency_cm-1": 585, "symmetry": "Bu (⊥ b)", "relative_intensity": 72, "raman_active": false, "kinetic_energy": "F 62%, Mn 38%", "motion": "stretches Mn–F"}, {"frequency_cm-1": 588, "symmetry": "Au (∥ b)", "relative_intensity": 97, "raman_active": false, "kinetic_energy": "F 60%, Mn 40%", "motion": "stretches Mn–F"}]}, "structure": {"cell": {"a": 8.902, "b": 5.048, "c": 5.514, "beta": 125.23}, "sites": [["Mn", "4c", 0.25, 0.25, 0], ["F", "4e", 0, 0.6304, 0.25], ["F", "8f", 0.1929, 0.0378, 0.2606]], "relaxed_in": "r²SCAN+U (U = 1.7 eV on Mn)", "starting_structure": "a measured one from the Crystallography Open Database"}, "ground_state": {"method": "r²SCAN+U", "program": "dft", "energy_above_hull_meV_per_atom": 0, "magnetic_order": "ferromagnetic"}, "notes_on_the_results": {"notes": ["The second strongest line, at 588 cm⁻¹, is 97% as strong as the strongest, so a small error could make them change places.", "The Born charges, as means over directions and each element's atoms, are 3.44 for Mn and −1.15 for F.", "The remaining notes are on the crystal's structure and ground state.", "The gap depends on the magnetic order: on the k-points of the final runs in r²SCAN+U, an order with opposed spins at +7.9 meV per Mn has a gap about 1.0 eV wider than the given order's."]}, "run_times": {"this_property": ["r²SCAN+U finite-difference Γ-point phonons with their ground state (8 atoms, 384 k-points, spin-polarised): 4.4 min on 16 vCPUs (AMD EPYC).", "r²SCAN+U single point with Berry-phase polarisation, 13 runs (8 atoms, 8×8×8 k-mesh, spin-polarised): 27 to 62 s each on 16 vCPUs (AMD EPYC), summing to 12 min.", "HSE06 single point (8 atoms, 72 k-points, spin-polarised): 40 s on 16 vCPUs (AMD EPYC).", "HSE06 DFPT permittivity and Born charges with their ground state (8 atoms, 72 k-points, spin-polarised): 11 min on 16 vCPUs (AMD EPYC).", "Together these used 7.5 vCPU-hours."]}}